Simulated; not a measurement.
{"material": "amorphous Y₁O₀.₉₁N₀.₃₉ on GaN", "family": "amorphous insulators on GaN and silicon carbide", "design": {"channel": "GaN", "host": "Y", "guest": null, "share": 0.1, "nitrogen": 0.3}, "what": "one periodic stack of amorphous Y₁O₀.₉₁N₀.₃₉ and GaN(0001), with two interfaces", "formula": "Ga120Y46H18N140O48", "method": "Quenched from the melt with the learned potential PET-MAD, and partly relaxed in r²SCAN with the channel's inner planes held. The barriers use this stack's line-up, HSE06 edges for the channel, and dielectric-dependent PBE0 edges for the vibrating glass. The channel is two mirrored halves, whose backs are capped with hydrogen and face each other across a gap.", "check_against_measurements": {"summary": "Barriers for holes were compared with 18 photoemission values from three groups, mostly of simple oxides on GaN. A change of insulator within one group's values was 0.63 eV off, against 1.03 eV for predicting no change, but among the metal oxides alone it was hardly better than predicting no change. Barriers for electrons failed the same check (1.6 eV off, no better than no change), and oxynitrides, the interface's own dipole and the other properties are unchecked.", "properties": {"barrier for holes": {"bar": "missed, with an error in a change of 0.63 eV, where 0.5 was allowed and predicting no change gives 1.03", "least_change_taken_as_resolved": "0.65 eV"}}, "failed": {"barrier for electrons": "an error in a change of 1.63 eV, against a bar of 0.50 and 1.60 for predicting no change"}}, "known_limit": "Against 12 measured cases on GaN and SiC, ten of this method's conduction edges were within about 0.8 eV, as often high as low. MgO's was about 3 eV too low, and that of an oxide of Al and Ti 1.5 eV too high. So a change in the barrier for electrons between insulators was no better than predicting none.", "caveats": ["By our own rule, a cell is partly crystallised if its cations' strongest Bragg peak is over half a perfect crystal's. Glassy ones have 0.15 to 0.4 of it, and some lie between.", "The hybrid's gaps of these glasses can miss those of real films by about 2 eV either way. Silica's is 9.9 eV against a measured 8.9 (Afanas'ev and Stesmans, 2000), and MgO's barriers on GaN are 2.3 eV for holes and 0.1 for electrons, against a measured 1.2 and 2.8 (Supardan and colleagues, 2019)."], "quench_ps": 13.8, "partly_crystallised": false, "strongest_bragg_peak_of_the_cations": 0.463, "barriers_ev": {"electrons": 0.869, "holes": -0.583}, "r2scan_gap_at_one_k_point_ev": 1.444, "largest_force_left_ev_angstrom": 0.131, "structure_from_learned_potential": {"lattice_angstrom": [[9.567, 5.524, 0.0], [-9.567, 5.524, 0.0], [0.0, 0.0, 47.945]], "sites_fractional": [["Ga", 0.0081, 0.506, 0.5858], ["Ga", 0.1621, 0.8299, 0.5764], ["Ga", 0.0047, 0.0096, 0.589], ["Ga", 0.1673, 0.3378, 0.5866], ["Ga", 0.3501, 0.6743, 0.5889], ["Ga", 0.3362, 0.1813, 0.5835], ["Ga", 0.5246, 0.5067, 0.5856], ["Ga", 0.6738, 0.8447, 0.5895], ["Ga", 0.4915, 0.0036, 0.5892], ["Ga", 0.6867, 0.344, 0.5849], ["Ga", 0.8109, 0.6579, 0.5847], ["Ga", 0.8319, 0.169, 0.5776], ["N", 0.1779, 0.669, 0.5724], ["N", 0.3275, 0.0045, 0.5718], ["N", 0.167, 0.1736, 0.5713], ["N", 0.3442, 0.503, 0.575], ["N", 0.5054, 0.8445, 0.5738], ["N", 0.512, 0.3354, 0.5711], ["N", 0.6662, 0.683, 0.5694], ["N", 0.8391, 0.0049, 0.5723], ["N", 0.662, 0.1647, 0.5715], ["N", 0.8461, 0.5108, 0.571], ["N", 0.9918, 0.8303, 0.5738], ["N", 0.0007, 0.3384, 0.5714], ["Ga", 0.1688, 0.6645, 0.5305], ["Ga", 0.3356, 0.0029, 0.5304], ["Ga", 0.1659, 0.1673, 0.5311], ["Ga", 0.3358, 0.5009, 0.5326], ["Ga", 0.5016, 0.8349, 0.5328], ["Ga", 0.5017, 0.3342, 0.5307], ["Ga", 0.6658, 0.6689, 0.5302], ["Ga", 0.8331, 0.9974, 0.5311], ["Ga", 0.6637, 0.1658, 0.5305], ["Ga", 0.8349, 0.5014, 0.5307], ["Ga", 0.996, 0.8331, 0.531], ["Ga", 0.0018, 0.3351, 0.5302], ["N", 0.0, 0.5, 0.5177], ["N", 0.1667, 0.8333, 0.5177], ["N", 0.0, 0.0, 0.5177], ["N", 0.1667, 0.3333, 0.5177], ["N", 0.3333, 0.6667, 0.5177], ["N", 0.3333, 0.1667, 0.5177], ["N", 0.5, 0.5, 0.5177], ["N", 0.6667, 0.8333, 0.5177], ["N", 0.5, 0.0, 0.5177], ["N", 0.6667, 0.3333, 0.5177], ["N", 0.8333, 0.6667, 0.5177], ["N", 0.8333, 0.1667, 0.5177], ["Ga", 0.0, 0.5, 0.4769], ["Ga", 0.1667, 0.8333, 0.4769], ["Ga", 0.0, 0.0, 0.4769], ["Ga", 0.1667, 0.3333, 0.4769], ["Ga", 0.3333, 0.6667, 0.4769], ["Ga", 0.3333, 0.1667, 0.4769], ["Ga", 0.5, 0.5, 0.4769], ["Ga", 0.6667, 0.8333, 0.4769], ["Ga", 0.5, 0.0, 0.4769], ["Ga", 0.6667, 0.3333, 0.4769], ["Ga", 0.8333, 0.6667, 0.4769], ["Ga", 0.8333, 0.1667, 0.4769], ["N", 0.1667, 0.6667, 0.4635], ["N", 0.3333, 1.0, 0.4635], ["N", 0.1667, 0.1667, 0.4635], ["N", 0.3333, 0.5, 0.4635], ["N", 0.5, 0.8333, 0.4635], ["N", 0.5, 0.3333, 0.4635], ["N", 0.6667, 0.6667, 0.4635], ["N", 0.8333, 1.0, 0.4635], ["N", 0.6667, 0.1667, 0.4635], ["N", 0.8333, 0.5, 0.4635], ["N", 0.0, 0.8333, 0.4635], ["N", 1.0, 0.3333, 0.4635], ["Ga", 0.1667, 0.6667, 0.4227], ["Ga", 0.3333, 1.0, 0.4227], ["Ga", 0.1667, 0.1667, 0.4227], ["Ga", 0.3333, 0.5, 0.4227], ["Ga", 0.5, 0.8333, 0.4227], ["Ga", 0.5, 0.3333, 0.4227], ["Ga", 0.6667, 0.6667, 0.4227], ["Ga", 0.8333, 1.0, 0.4227], ["Ga", 0.6667, 0.1667, 0.4227], ["Ga", 0.8333, 0.5, 0.4227], ["Ga", 0.0, 0.8333, 0.4227], ["Ga", 1.0, 0.3333, 0.4227], ["N", 0.0, 0.5, 0.4093], ["N", 0.1667, 0.8333, 0.4093], ["N", 0.0, 0.0, 0.4093], ["N", 0.1667, 0.3333, 0.4093], ["N", 0.3333, 0.6667, 0.4093], ["N", 0.3333, 0.1667, 0.4093], ["N", 0.5, 0.5, 0.4093], ["N", 0.6667, 0.8333, 0.4093], ["N", 0.5, 0.0, 0.4093], ["N", 0.6667, 0.3333, 0.4093], ["N", 0.8333, 0.6667, 0.4093], ["N", 0.8333, 0.1667, 0.4093], ["Ga", 0.0, 0.5, 0.3685], ["Ga", 0.1667, 0.8333, 0.3685], ["Ga", 0.0, 0.0, 0.3685], ["Ga", 0.1667, 0.3333, 0.3685], ["Ga", 0.3333, 0.6667, 0.3685], ["Ga", 0.3333, 0.1667, 0.3685], ["Ga", 0.5, 0.5, 0.3685], ["Ga", 0.6667, 0.8333, 0.3685], ["Ga", 0.5, 0.0, 0.3685], ["Ga", 0.6667, 0.3333, 0.3685], ["Ga", 0.8333, 0.6667, 0.3685], ["Ga", 0.8333, 0.1667, 0.3685], ["N", 0.1667, 0.6667, 0.3552], ["N", 0.3333, 1.0, 0.3552], ["N", 0.1667, 0.1667, 0.3552], ["N", 0.3333, 0.5, 0.3552], ["N", 0.5, 0.8333, 0.3552], ["N", 0.5, 0.3333, 0.3552], ["N", 0.6667, 0.6667, 0.3552], ["N", 0.8333, 1.0, 0.3552], ["N", 0.6667, 0.1667, 0.3552], ["N", 0.8333, 0.5, 0.3552], ["N", 0.0, 0.8333, 0.3552], ["N", 1.0, 0.3333, 0.3552], ["H", 0.3333, 1.0, 0.3339], ["H", 0.1667, 0.1667, 0.3339], ["H", 0.3333, 0.5, 0.3339], ["H", 0.5, 0.8333, 0.3339], ["H", 0.6667, 0.6667, 0.3339], ["H", 0.6667, 0.1667, 0.3339], ["H", 0.8333, 0.5, 0.3339], ["H", 0.0, 0.8333, 0.3339], ["H", 1.0, 0.3333, 0.3339], ["Ga", 0.0068, 0.5014, 0.9979], ["Ga", 0.1633, 0.8336, 0.9963], ["Ga", 0.9933, 0.0004, 0.0073], ["Ga", 0.1623, 0.3346, 0.0028], ["Ga", 0.3354, 0.6608, 0.9985], ["Ga", 0.3214, 0.1673, 0.9969], ["Ga", 0.5021, 0.502, 0.9996], ["Ga", 0.6741, 0.8349, 0.9968], ["Ga", 0.4967, 0.9942, 0.0075], ["Ga", 0.6522, 0.326, 0.0028], ["Ga", 0.8313, 0.6638, 0.999], ["Ga", 0.8251, 0.171, 0.9962], ["N", 0.1688, 0.6704, 0.0117], ["N", 0.3297, 0.0005, 0.0115], ["N", 0.1618, 0.1654, 0.0146], ["N", 0.3342, 0.4985, 0.0143], ["N", 0.503, 0.8296, 0.0126], ["N", 0.4872, 0.3295, 0.0141], ["N", 0.6684, 0.6679, 0.0133], ["N", 0.8297, 0.0071, 0.0134], ["N", 0.6616, 0.1635, 0.0148], ["N", 0.8321, 0.4952, 0.0118], ["N", 0.9983, 0.8331, 0.0125], ["N", 0.9927, 0.3322, 0.0134], ["Ga", 0.1671, 0.6668, 0.053], ["Ga", 0.3309, 0.0005, 0.054], ["Ga", 0.1681, 0.1681, 0.0553], ["Ga", 0.3344, 0.5003, 0.0544], ["Ga", 0.5005, 0.8303, 0.0543], ["Ga", 0.4976, 0.3333, 0.0543], ["Ga", 0.6668, 0.6667, 0.0537], ["Ga", 0.8306, 0.0012, 0.0544], ["Ga", 0.6683, 0.1677, 0.0553], ["Ga", 0.8343, 0.4996, 0.0534], ["Ga", 0.9998, 0.8314, 0.0544], ["Ga", 0.9981, 0.3332, 0.0539], ["N", 0.0, 0.5, 0.0675], ["N", 0.1667, 0.8333, 0.0675], ["N", 0.0, 0.0, 0.0675], ["N", 0.1667, 0.3333, 0.0675], ["N", 0.3333, 0.6667, 0.0675], ["N", 0.3333, 0.1667, 0.0675], ["N", 0.5, 0.5, 0.0675], ["N", 0.6667, 0.8333, 0.0675], ["N", 0.5, 0.0, 0.0675], ["N", 0.6667, 0.3333, 0.0675], ["N", 0.8333, 0.6667, 0.0675], ["N", 0.8333, 0.1667, 0.0675], ["Ga", 0.0, 0.5, 0.1083], ["Ga", 0.1667, 0.8333, 0.1083], ["Ga", 0.0, 0.0, 0.1083], ["Ga", 0.1667, 0.3333, 0.1083], ["Ga", 0.3333, 0.6667, 0.1083], ["Ga", 0.3333, 0.1667, 0.1083], ["Ga", 0.5, 0.5, 0.1083], ["Ga", 0.6667, 0.8333, 0.1083], ["Ga", 0.5, 0.0, 0.1083], ["Ga", 0.6667, 0.3333, 0.1083], ["Ga", 0.8333, 0.6667, 0.1083], ["Ga", 0.8333, 0.1667, 0.1083], ["N", 0.1667, 0.6667, 0.1217], ["N", 0.3333, 1.0, 0.1217], ["N", 0.1667, 0.1667, 0.1217], ["N", 0.3333, 0.5, 0.1217], ["N", 0.5, 0.8333, 0.1217], ["N", 0.5, 0.3333, 0.1217], ["N", 0.6667, 0.6667, 0.1217], ["N", 0.8333, 1.0, 0.1217], ["N", 0.6667, 0.1667, 0.1217], ["N", 0.8333, 0.5, 0.1217], ["N", 0.0, 0.8333, 0.1217], ["N", 1.0, 0.3333, 0.1217], ["Ga", 0.1667, 0.6667, 0.1625], ["Ga", 0.3333, 1.0, 0.1625], ["Ga", 0.1667, 0.1667, 0.1625], ["Ga", 0.3333, 0.5, 0.1625], ["Ga", 0.5, 0.8333, 0.1625], ["Ga", 0.5, 0.3333, 0.1625], ["Ga", 0.6667, 0.6667, 0.1625], ["Ga", 0.8333, 1.0, 0.1625], ["Ga", 0.6667, 0.1667, 0.1625], ["Ga", 0.8333, 0.5, 0.1625], ["Ga", 0.0, 0.8333, 0.1625], ["Ga", 1.0, 0.3333, 0.1625], ["N", 0.0, 0.5, 0.1759], ["N", 0.1667, 0.8333, 0.1759], ["N", 0.0, 0.0, 0.1759], ["N", 0.1667, 0.3333, 0.1759], ["N", 0.3333, 0.6667, 0.1759], ["N", 0.3333, 0.1667, 0.1759], ["N", 0.5, 0.5, 0.1759], ["N", 0.6667, 0.8333, 0.1759], ["N", 0.5, 0.0, 0.1759], ["N", 0.6667, 0.3333, 0.1759], ["N", 0.8333, 0.6667, 0.1759], ["N", 0.8333, 0.1667, 0.1759], ["Ga", 0.0, 0.5, 0.2167], ["Ga", 0.1667, 0.8333, 0.2167], ["Ga", 0.0, 0.0, 0.2167], ["Ga", 0.1667, 0.3333, 0.2167], ["Ga", 0.3333, 0.6667, 0.2167], ["Ga", 0.3333, 0.1667, 0.2167], ["Ga", 0.5, 0.5, 0.2167], ["Ga", 0.6667, 0.8333, 0.2167], ["Ga", 0.5, 0.0, 0.2167], ["Ga", 0.6667, 0.3333, 0.2167], ["Ga", 0.8333, 0.6667, 0.2167], ["Ga", 0.8333, 0.1667, 0.2167], ["N", 0.1667, 0.6667, 0.23], ["N", 0.3333, 1.0, 0.23], ["N", 0.1667, 0.1667, 0.23], ["N", 0.3333, 0.5, 0.23], ["N", 0.5, 0.8333, 0.23], ["N", 0.5, 0.3333, 0.23], ["N", 0.6667, 0.6667, 0.23], ["N", 0.8333, 1.0, 0.23], ["N", 0.6667, 0.1667, 0.23], ["N", 0.8333, 0.5, 0.23], ["N", 0.0, 0.8333, 0.23], ["N", 1.0, 0.3333, 0.23], ["H", 0.3333, 1.0, 0.2513], ["H", 0.1667, 0.1667, 0.2513], ["H", 0.3333, 0.5, 0.2513], ["H", 0.5, 0.8333, 0.2513], ["H", 0.6667, 0.6667, 0.2513], ["H", 0.6667, 0.1667, 0.2513], ["H", 0.8333, 0.5, 0.2513], ["H", 0.0, 0.8333, 0.2513], ["H", 1.0, 0.3333, 0.2513], ["O", 0.7506, 0.3298, 0.6211], ["N", 0.5146, 0.4436, 0.8472], ["O", 0.4082, 0.2254, 0.7892], ["O", 0.028, 0.5234, 0.6243], ["O", 0.5156, 0.1787, 0.9017], ["N", 0.7918, 0.1867, 0.9575], ["Y", 0.5888, 0.6348, 0.6492], ["Y", 0.6649, 0.9846, 0.9354], ["N", 0.2084, 0.0646, 0.6773], ["Y", 0.5457, 0.2457, 0.6403], ["O", 0.1733, 0.485, 0.6819], ["N", 0.7236, 0.855, 0.9593], ["Y", 0.3235, 0.3569, 0.9414], ["O", 0.0712, 0.765, 0.6507], ["N", 0.2818, 0.1497, 0.9575], ["N", 0.396, 0.5145, 0.7905], ["O", 0.0099, 0.8128, 0.7869], ["Y", 0.0892, 0.9742, 0.9308], ["O", 0.5974, 0.3056, 0.7382], ["Y", 0.3446, 0.8456, 0.7323], ["Y", 0.5992, 0.3402, 0.8206], ["O", 0.2555, 0.615, 0.7417], ["O", 0.9188, 0.6399, 0.7262], ["Y", 0.4013, 0.5632, 0.87], ["Y", 0.6048, 0.6657, 0.811], ["Y", 0.4889, 0.4226, 0.7601], ["O", 0.6133, 0.3041, 0.9654], ["Y", 0.3729, 0.5342, 0.7063], ["N", 0.8722, 0.4372, 0.68], ["N", 0.0813, 0.1431, 0.7784], ["Y", 0.0766, 0.8535, 0.7004], ["O", 0.342, 0.6414, 0.9613], ["O", 0.0237, 0.1921, 0.6773], ["Y", 0.2061, 0.0089, 0.7779], ["O", 0.659, 0.0184, 0.8883], ["O", 0.3002, 0.3211, 0.7268], ["O", 0.3473, 0.2158, 0.6219], ["O", 0.7736, 0.6658, 0.6714], ["O", 0.9326, 0.2868, 0.7279], ["Y", 0.8883, 0.9775, 0.6602], ["Y", 0.2538, 0.3074, 0.8118], ["Y", 0.0519, 0.1767, 0.7287], ["O", 0.6032, 0.672, 0.8934], ["Y", 0.4564, 0.1208, 0.9441], ["O", 0.3146, 0.3631, 0.8958], ["Y", 0.235, 0.7084, 0.9369], ["O", 0.7031, 0.1047, 0.7962], ["Y", 0.5689, 0.1182, 0.7637], ["O", 0.1549, 0.8382, 0.9579], ["N", 0.9622, 0.3481, 0.8907], ["O", 0.221, 0.9914, 0.8942], ["O", 0.1985, 0.1439, 0.8468], ["O", 0.7365, 0.843, 0.7757], ["Y", 0.1988, 0.6546, 0.6543], ["Y", 0.7346, 0.2731, 0.8796], ["O", 0.1294, 0.3407, 0.6236], ["Y", 0.0695, 0.2314, 0.8739], ["Y", 0.9334, 0.629, 0.815], ["O", 0.2704, 0.6813, 0.8888], ["Y", 0.2194, 0.2649, 0.654], ["N", 0.3845, 0.8961, 0.782], ["Y", 0.9478, 0.3173, 0.6513], ["O", 0.9108, 0.0494, 0.8465], ["N", 0.2445, 0.9824, 0.734], ["O", 0.897, 0.8372, 0.8977], ["N", 0.6668, 0.5403, 0.6157], ["Y", 0.4194, 0.9372, 0.8876], ["O", 0.522, 0.7511, 0.6864], ["Y", 0.8065, 0.4449, 0.9462], ["O", 0.8959, 0.9357, 0.7151], ["Y", 0.0779, 0.5392, 0.861], ["O", 0.8366, 0.6439, 0.9608], ["N", 0.5281, 0.7808, 0.8398], ["O", 0.3756, 0.6958, 0.6277], ["Y", 0.2078, 0.9796, 0.6369], ["N", 0.7973, 0.4378, 0.8449], ["O", 0.5691, 0.258, 0.684], ["Y", 0.7234, 0.8763, 0.8687], ["O", 0.517, 0.5081, 0.9608], ["O", 0.1948, 0.42, 0.8465], ["O", 0.0222, 0.5052, 0.958], ["O", 0.7442, 0.4598, 0.9056], ["N", 0.6087, 0.6084, 0.7304], ["Y", 0.7114, 0.5018, 0.7045], ["N", 0.692, 0.8547, 0.629], ["Y", 0.8724, 0.0408, 0.7996], ["Y", 0.5558, 0.9143, 0.6511], ["Y", 0.668, 0.8446, 0.7254], ["O", 0.0975, 0.577, 0.8123], ["O", 0.1553, 0.3347, 0.9651], ["Y", 0.9932, 0.2952, 0.9363], ["O", 0.5095, 0.1308, 0.8461], ["Y", 0.5202, 0.9642, 0.8206], ["N", 0.4541, 0.0182, 0.6276], ["O", 0.7084, 0.5434, 0.7888], ["O", 0.8016, 0.7543, 0.839], ["O", 0.4277, 0.4387, 0.6711], ["N", 0.5815, 0.0027, 0.727], ["Y", 0.864, 0.5681, 0.643], ["O", 0.0499, 0.1449, 0.9165], ["N", 0.0369, 0.0258, 0.6269], ["O", 0.7535, 0.1028, 0.6654], ["N", 0.4386, 0.9188, 0.9315], ["Y", 0.8317, 0.7213, 0.7583], ["Y", 0.7287, 0.2048, 0.7029], ["Y", 0.2832, 0.6404, 0.7881], ["O", 0.1978, 0.7445, 0.6969], ["Y", 0.6883, 0.676, 0.9364], ["O", 0.0314, 0.7183, 0.8552], ["Y", 0.383, 0.2274, 0.8741], ["Y", 0.7435, 0.5844, 0.8711], ["Y", 0.3727, 0.1788, 0.709], ["Y", 0.0404, 0.5161, 0.7152], ["Y", 0.0404, 0.9131, 0.8618]]}, "structure_after_r2scan": {"lattice_angstrom": [[9.567, 5.524, 0.0], [-9.567, 5.524, 0.0], [0.0, 0.0, 47.945]], "sites_fractional": [["Ga", 0.0082, 0.5033, 0.586], ["Ga", 0.1624, 0.8289, 0.5769], ["Ga", 0.0057, 0.0077, 0.5895], ["Ga", 0.1675, 0.3353, 0.5867], ["Ga", 0.3504, 0.6728, 0.5889], ["Ga", 0.3364, 0.1789, 0.5834], ["Ga", 0.525, 0.5053, 0.5857], ["Ga", 0.6742, 0.8419, 0.5898], ["Ga", 0.4921, 0.0002, 0.5892], ["Ga", 0.6851, 0.3427, 0.5852], ["Ga", 0.8112, 0.6561, 0.5852], ["Ga", 0.832, 0.1684, 0.5785], ["N", 0.1779, 0.6679, 0.5726], ["N", 0.3283, 0.0029, 0.5717], ["N", 0.1674, 0.1718, 0.5713], ["N", 0.3439, 0.5014, 0.5749], ["N", 0.5059, 0.8418, 0.5737], ["N", 0.5114, 0.3342, 0.571], ["N", 0.6668, 0.681, 0.5694], ["N", 0.8396, 0.0043, 0.5727], ["N", 0.6622, 0.1637, 0.5715], ["N", 0.8461, 0.5084, 0.5712], ["N", 0.9919, 0.8286, 0.5736], ["N", 0.0017, 0.3369, 0.5714], ["Ga", 0.1688, 0.6645, 0.5309], ["Ga", 0.3355, 0.0026, 0.5306], ["Ga", 0.1659, 0.1672, 0.5314], ["Ga", 0.3358, 0.5006, 0.5328], ["Ga", 0.5018, 0.8347, 0.5329], ["Ga", 0.5018, 0.3342, 0.5308], ["Ga", 0.666, 0.6689, 0.5303], ["Ga", 0.8333, 0.9976, 0.5315], ["Ga", 0.6638, 0.1657, 0.5308], ["Ga", 0.835, 0.5013, 0.531], ["Ga", 0.9957, 0.8328, 0.5314], ["Ga", 0.0016, 0.3348, 0.5305], ["N", 0.0, 0.5, 0.5177], ["N", 0.1667, 0.8333, 0.5177], ["N", 0.0, 0.0, 0.5177], ["N", 0.1667, 0.3333, 0.5177], ["N", 0.3333, 0.6667, 0.5177], ["N", 0.3333, 0.1667, 0.5177], ["N", 0.5, 0.5, 0.5177], ["N", 0.6667, 0.8333, 0.5177], ["N", 0.5, 0.0, 0.5177], ["N", 0.6667, 0.3333, 0.5177], ["N", 0.8333, 0.6667, 0.5177], ["N", 0.8333, 0.1667, 0.5177], ["Ga", 0.0, 0.5, 0.4769], ["Ga", 0.1667, 0.8333, 0.4769], ["Ga", 0.0, 0.0, 0.4769], ["Ga", 0.1667, 0.3333, 0.4769], ["Ga", 0.3333, 0.6667, 0.4769], ["Ga", 0.3333, 0.1667, 0.4769], ["Ga", 0.5, 0.5, 0.4769], ["Ga", 0.6667, 0.8333, 0.4769], ["Ga", 0.5, 0.0, 0.4769], ["Ga", 0.6667, 0.3333, 0.4769], ["Ga", 0.8333, 0.6667, 0.4769], ["Ga", 0.8333, 0.1667, 0.4769], ["N", 0.1667, 0.6667, 0.4635], ["N", 0.3333, 1.0, 0.4635], ["N", 0.1667, 0.1667, 0.4635], ["N", 0.3333, 0.5, 0.4635], ["N", 0.5, 0.8333, 0.4635], ["N", 0.5, 0.3333, 0.4635], ["N", 0.6667, 0.6667, 0.4635], ["N", 0.8333, 1.0, 0.4635], ["N", 0.6667, 0.1667, 0.4635], ["N", 0.8333, 0.5, 0.4635], ["N", 0.0, 0.8333, 0.4635], ["N", 1.0, 0.3333, 0.4635], ["Ga", 0.1667, 0.6667, 0.4227], ["Ga", 0.3333, 1.0, 0.4227], ["Ga", 0.1667, 0.1667, 0.4227], ["Ga", 0.3333, 0.5, 0.4227], ["Ga", 0.5, 0.8333, 0.4227], ["Ga", 0.5, 0.3333, 0.4227], ["Ga", 0.6667, 0.6667, 0.4227], ["Ga", 0.8333, 1.0, 0.4227], ["Ga", 0.6667, 0.1667, 0.4227], ["Ga", 0.8333, 0.5, 0.4227], ["Ga", 0.0, 0.8333, 0.4227], ["Ga", 1.0, 0.3333, 0.4227], ["N", 0.0, 0.5, 0.4093], ["N", 0.1667, 0.8333, 0.4093], ["N", 0.0, 0.0, 0.4093], ["N", 0.1667, 0.3333, 0.4093], ["N", 0.3333, 0.6667, 0.4093], ["N", 0.3333, 0.1667, 0.4093], ["N", 0.5, 0.5, 0.4093], ["N", 0.6667, 0.8333, 0.4093], ["N", 0.5, 0.0, 0.4093], ["N", 0.6667, 0.3333, 0.4093], ["N", 0.8333, 0.6667, 0.4093], ["N", 0.8333, 0.1667, 0.4093], ["Ga", 0.0, 0.5, 0.3685], ["Ga", 0.1667, 0.8333, 0.3685], ["Ga", 0.0, 0.0, 0.3685], ["Ga", 0.1667, 0.3333, 0.3685], ["Ga", 0.3333, 0.6667, 0.3685], ["Ga", 0.3333, 0.1667, 0.3685], ["Ga", 0.5, 0.5, 0.3685], ["Ga", 0.6667, 0.8333, 0.3685], ["Ga", 0.5, 0.0, 0.3685], ["Ga", 0.6667, 0.3333, 0.3685], ["Ga", 0.8333, 0.6667, 0.3685], ["Ga", 0.8333, 0.1667, 0.3685], ["N", 0.1667, 0.6667, 0.3552], ["N", 0.3333, 1.0, 0.3552], ["N", 0.1667, 0.1667, 0.3552], ["N", 0.3333, 0.5, 0.3552], ["N", 0.5, 0.8333, 0.3552], ["N", 0.5, 0.3333, 0.3552], ["N", 0.6667, 0.6667, 0.3552], ["N", 0.8333, 1.0, 0.3552], ["N", 0.6667, 0.1667, 0.3552], ["N", 0.8333, 0.5, 0.3552], ["N", 0.0, 0.8333, 0.3552], ["N", 1.0, 0.3333, 0.3552], ["H", 0.3333, 1.0, 0.3339], ["H", 0.1667, 0.1667, 0.3339], ["H", 0.3333, 0.5, 0.3339], ["H", 0.5, 0.8333, 0.3339], ["H", 0.6667, 0.6667, 0.3339], ["H", 0.6667, 0.1667, 0.3339], ["H", 0.8333, 0.5, 0.3339], ["H", 0.0, 0.8333, 0.3339], ["H", 1.0, 0.3333, 0.3339], ["Ga", 0.0073, 0.4995, 0.9982], ["Ga", 0.1613, 0.83, 0.9959], ["Ga", 0.9934, 0.9989, 0.0061], ["Ga", 0.1625, 0.333, 0.0027], ["Ga", 0.3347, 0.6599, 0.9991], ["Ga", 0.3222, 0.1626, 0.9967], ["Ga", 0.4961, 0.496, 0.9995], ["Ga", 0.6714, 0.8312, 0.9968], ["Ga", 0.4963, 0.9923, 0.0066], ["Ga", 0.6549, 0.3279, 0.0026], ["Ga", 0.8292, 0.6613, 0.9986], ["Ga", 0.8239, 0.168, 0.996], ["N", 0.1683, 0.6687, 0.0121], ["N", 0.3281, 0.9958, 0.0117], ["N", 0.1623, 0.1636, 0.0143], ["N", 0.3324, 0.4968, 0.0146], ["N", 0.5022, 0.8284, 0.0131], ["N", 0.4876, 0.3268, 0.0141], ["N", 0.6651, 0.6626, 0.0131], ["N", 0.8292, 0.004, 0.0132], ["N", 0.6608, 0.1628, 0.0145], ["N", 0.8339, 0.4956, 0.0122], ["N", 0.9967, 0.8309, 0.0122], ["N", 0.9926, 0.3298, 0.0134], ["Ga", 0.1669, 0.6668, 0.053], ["Ga", 0.3309, 0.9999, 0.0537], ["Ga", 0.1678, 0.1677, 0.0548], ["Ga", 0.3342, 0.5001, 0.0544], ["Ga", 0.5005, 0.8306, 0.0542], ["Ga", 0.4975, 0.333, 0.054], ["Ga", 0.6664, 0.6659, 0.0534], ["Ga", 0.8309, 0.001, 0.054], ["Ga", 0.668, 0.1675, 0.0549], ["Ga", 0.8346, 0.4999, 0.0533], ["Ga", 0.9996, 0.8313, 0.054], ["Ga", 0.998, 0.3329, 0.0537], ["N", 0.0, 0.5, 0.0675], ["N", 0.1667, 0.8333, 0.0675], ["N", 0.0, 0.0, 0.0675], ["N", 0.1667, 0.3333, 0.0675], ["N", 0.3333, 0.6667, 0.0675], ["N", 0.3333, 0.1667, 0.0675], ["N", 0.5, 0.5, 0.0675], ["N", 0.6667, 0.8333, 0.0675], ["N", 0.5, 0.0, 0.0675], ["N", 0.6667, 0.3333, 0.0675], ["N", 0.8333, 0.6667, 0.0675], ["N", 0.8333, 0.1667, 0.0675], ["Ga", 0.0, 0.5, 0.1083], ["Ga", 0.1667, 0.8333, 0.1083], ["Ga", 0.0, 0.0, 0.1083], ["Ga", 0.1667, 0.3333, 0.1083], ["Ga", 0.3333, 0.6667, 0.1083], ["Ga", 0.3333, 0.1667, 0.1083], ["Ga", 0.5, 0.5, 0.1083], ["Ga", 0.6667, 0.8333, 0.1083], ["Ga", 0.5, 0.0, 0.1083], ["Ga", 0.6667, 0.3333, 0.1083], ["Ga", 0.8333, 0.6667, 0.1083], ["Ga", 0.8333, 0.1667, 0.1083], ["N", 0.1667, 0.6667, 0.1217], ["N", 0.3333, 1.0, 0.1217], ["N", 0.1667, 0.1667, 0.1217], ["N", 0.3333, 0.5, 0.1217], ["N", 0.5, 0.8333, 0.1217], ["N", 0.5, 0.3333, 0.1217], ["N", 0.6667, 0.6667, 0.1217], ["N", 0.8333, 1.0, 0.1217], ["N", 0.6667, 0.1667, 0.1217], ["N", 0.8333, 0.5, 0.1217], ["N", 0.0, 0.8333, 0.1217], ["N", 1.0, 0.3333, 0.1217], ["Ga", 0.1667, 0.6667, 0.1625], ["Ga", 0.3333, 1.0, 0.1625], ["Ga", 0.1667, 0.1667, 0.1625], ["Ga", 0.3333, 0.5, 0.1625], ["Ga", 0.5, 0.8333, 0.1625], ["Ga", 0.5, 0.3333, 0.1625], ["Ga", 0.6667, 0.6667, 0.1625], ["Ga", 0.8333, 1.0, 0.1625], ["Ga", 0.6667, 0.1667, 0.1625], ["Ga", 0.8333, 0.5, 0.1625], ["Ga", 0.0, 0.8333, 0.1625], ["Ga", 1.0, 0.3333, 0.1625], ["N", 0.0, 0.5, 0.1759], ["N", 0.1667, 0.8333, 0.1759], ["N", 0.0, 0.0, 0.1759], ["N", 0.1667, 0.3333, 0.1759], ["N", 0.3333, 0.6667, 0.1759], ["N", 0.3333, 0.1667, 0.1759], ["N", 0.5, 0.5, 0.1759], ["N", 0.6667, 0.8333, 0.1759], ["N", 0.5, 0.0, 0.1759], ["N", 0.6667, 0.3333, 0.1759], ["N", 0.8333, 0.6667, 0.1759], ["N", 0.8333, 0.1667, 0.1759], ["Ga", 0.0, 0.5, 0.2167], ["Ga", 0.1667, 0.8333, 0.2167], ["Ga", 0.0, 0.0, 0.2167], ["Ga", 0.1667, 0.3333, 0.2167], ["Ga", 0.3333, 0.6667, 0.2167], ["Ga", 0.3333, 0.1667, 0.2167], ["Ga", 0.5, 0.5, 0.2167], ["Ga", 0.6667, 0.8333, 0.2167], ["Ga", 0.5, 0.0, 0.2167], ["Ga", 0.6667, 0.3333, 0.2167], ["Ga", 0.8333, 0.6667, 0.2167], ["Ga", 0.8333, 0.1667, 0.2167], ["N", 0.1667, 0.6667, 0.23], ["N", 0.3333, 1.0, 0.23], ["N", 0.1667, 0.1667, 0.23], ["N", 0.3333, 0.5, 0.23], ["N", 0.5, 0.8333, 0.23], ["N", 0.5, 0.3333, 0.23], ["N", 0.6667, 0.6667, 0.23], ["N", 0.8333, 1.0, 0.23], ["N", 0.6667, 0.1667, 0.23], ["N", 0.8333, 0.5, 0.23], ["N", 0.0, 0.8333, 0.23], ["N", 1.0, 0.3333, 0.23], ["H", 0.3333, 1.0, 0.2513], ["H", 0.1667, 0.1667, 0.2513], ["H", 0.3333, 0.5, 0.2513], ["H", 0.5, 0.8333, 0.2513], ["H", 0.6667, 0.6667, 0.2513], ["H", 0.6667, 0.1667, 0.2513], ["H", 0.8333, 0.5, 0.2513], ["H", 0.0, 0.8333, 0.2513], ["H", 1.0, 0.3333, 0.2513], ["O", 0.7454, 0.3241, 0.6211], ["N", 0.5253, 0.4413, 0.846], ["O", 0.4063, 0.2174, 0.7894], ["O", 0.0285, 0.5148, 0.6245], ["O", 0.5206, 0.174, 0.9013], ["N", 0.7898, 0.1779, 0.9573], ["Y", 0.5891, 0.6261, 0.6496], ["Y", 0.6677, 0.978, 0.9341], ["N", 0.2195, 0.0554, 0.6767], ["Y", 0.5429, 0.2333, 0.6409], ["O", 0.1713, 0.4739, 0.6815], ["N", 0.7102, 0.8415, 0.9593], ["Y", 0.3086, 0.3312, 0.9394], ["O", 0.0716, 0.7558, 0.651], ["N", 0.2868, 0.1373, 0.9577], ["N", 0.399, 0.5043, 0.79], ["O", 0.0134, 0.8042, 0.7875], ["Y", 0.0963, 0.9646, 0.9281], ["O", 0.5999, 0.2927, 0.7385], ["Y", 0.3478, 0.8357, 0.7321], ["Y", 0.6047, 0.3327, 0.8194], ["O", 0.2591, 0.6049, 0.7413], ["O", 0.9228, 0.6306, 0.7263], ["Y", 0.4108, 0.556, 0.8688], ["Y", 0.6079, 0.653, 0.8106], ["Y", 0.4891, 0.4123, 0.7598], ["O", 0.6253, 0.3148, 0.9652], ["Y", 0.3738, 0.5234, 0.7063], ["N", 0.8756, 0.43, 0.6804], ["N", 0.0821, 0.1311, 0.7781], ["Y", 0.0803, 0.8437, 0.7], ["O", 0.3432, 0.6444, 0.9621], ["O", 0.0281, 0.1812, 0.6777], ["Y", 0.2099, 0.9988, 0.7778], ["O", 0.6594, 0.0097, 0.8875], ["O", 0.3006, 0.3096, 0.7263], ["O", 0.3487, 0.2083, 0.6216], ["O", 0.7712, 0.6514, 0.6715], ["O", 0.9352, 0.2779, 0.7275], ["Y", 0.8873, 0.9697, 0.6606], ["Y", 0.2542, 0.2965, 0.8105], ["Y", 0.0538, 0.1668, 0.7288], ["O", 0.614, 0.6682, 0.8929], ["Y", 0.4742, 0.1276, 0.944], ["O", 0.3256, 0.3565, 0.894], ["Y", 0.2376, 0.7053, 0.9365], ["O", 0.7068, 0.0895, 0.7962], ["Y", 0.5743, 0.1048, 0.7637], ["O", 0.1438, 0.8228, 0.9575], ["N", 0.9671, 0.3399, 0.891], ["O", 0.2287, 0.9832, 0.892], ["O", 0.2039, 0.1379, 0.8461], ["O", 0.7388, 0.8304, 0.7743], ["Y", 0.1994, 0.6459, 0.6546], ["Y", 0.7391, 0.2661, 0.8786], ["O", 0.1289, 0.3291, 0.6237], ["Y", 0.0785, 0.2252, 0.8738], ["Y", 0.9402, 0.6171, 0.8145], ["O", 0.274, 0.6787, 0.8891], ["Y", 0.2217, 0.2529, 0.654], ["N", 0.3899, 0.8883, 0.7818], ["Y", 0.9575, 0.3116, 0.6532], ["O", 0.9177, 0.0454, 0.8459], ["N", 0.2455, 0.9712, 0.7339], ["O", 0.9169, 0.859, 0.8954], ["N", 0.6674, 0.537, 0.6152], ["Y", 0.4203, 0.9342, 0.888], ["O", 0.5216, 0.7394, 0.686], ["Y", 0.8154, 0.4497, 0.9449], ["O", 0.8975, 0.9273, 0.7138], ["Y", 0.0856, 0.5325, 0.861], ["O", 0.8253, 0.6373, 0.9605], ["N", 0.534, 0.7708, 0.8387], ["O", 0.375, 0.6897, 0.6275], ["Y", 0.2089, 0.9688, 0.6365], ["N", 0.8011, 0.4272, 0.8442], ["O", 0.5729, 0.2495, 0.6842], ["Y", 0.731, 0.8712, 0.868], ["O", 0.4959, 0.4895, 0.961], ["O", 0.2003, 0.4129, 0.8469], ["O", 0.0245, 0.5014, 0.9588], ["O", 0.747, 0.4531, 0.9045], ["N", 0.6098, 0.5959, 0.73], ["Y", 0.7137, 0.4908, 0.705], ["N", 0.6917, 0.8485, 0.6291], ["Y", 0.8742, 0.0244, 0.7993], ["Y", 0.5565, 0.9061, 0.6518], ["Y", 0.6714, 0.8313, 0.7256], ["O", 0.1078, 0.5721, 0.8127], ["O", 0.157, 0.3323, 0.9652], ["Y", 0.9939, 0.2912, 0.9363], ["O", 0.5143, 0.1242, 0.8458], ["Y", 0.5235, 0.9539, 0.8207], ["N", 0.4537, 0.0075, 0.6277], ["O", 0.7117, 0.5316, 0.7885], ["O", 0.809, 0.7517, 0.8381], ["O", 0.427, 0.4298, 0.6705], ["N", 0.5845, 0.9911, 0.7266], ["Y", 0.8639, 0.557, 0.6435], ["O", 0.0752, 0.1542, 0.9182], ["N", 0.0377, 0.0168, 0.6274], ["O", 0.757, 0.096, 0.6652], ["N", 0.4419, 0.9184, 0.9324], ["Y", 0.8357, 0.7095, 0.7586], ["Y", 0.7302, 0.1953, 0.7032], ["Y", 0.2899, 0.6318, 0.7877], ["O", 0.1997, 0.7334, 0.697], ["Y", 0.6648, 0.6559, 0.9375], ["O", 0.029, 0.7057, 0.8552], ["Y", 0.3907, 0.2202, 0.8722], ["Y", 0.7515, 0.5781, 0.8698], ["Y", 0.3768, 0.1688, 0.7094], ["Y", 0.043, 0.5085, 0.7157], ["Y", 0.0441, 0.9077, 0.8586]]}, "definitions": "The barrier for holes is the channel's valence edge less the insulator's, and that for electrons is the insulator's conduction edge less the channel's. By our own rule, the glass's valence edge passes over one filled level for every 20 anions, which in oxides usually puts it 0.2 to 0.7 eV under the highest, and with nitrogen can put it further. Its conduction edge passes over up to as many empty levels that are spread over fewer than ten atoms.", "run_times": ["r²SCAN and HSE06 on the channel's crystal (4 atoms): 11 s on 16 vCPUs (Intel Xeon).", "melt, quench and vibrations of the glass with PET-MAD, 6 runs (99 atoms): 997 to 1,136 s each on 4 vCPUs (Intel Xeon).", "r²SCAN relaxation of the glass in the DFT code, 6 runs (99 atoms): 90 to 743 s each on 16 vCPUs (AMD EPYC).", "levels of the glass in the DFT code, once with HSE06 and twice with dielectric-dependent PBE0, 6 runs (99 atoms): 201 to 365 s each on 16 vCPUs (AMD EPYC).", "melt and quench of the insulator on the channel with PET-MAD, 10 runs (282 atoms): 809 to 3,004 s each on 16 vCPUs (AMD EPYC, Intel Xeon).", "r²SCAN relaxation of the stack in the DFT code, 10 runs (372 atoms): 436 to 1,652 s each on 16 vCPUs (AMD EPYC, Intel Xeon)."]}